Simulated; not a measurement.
{"formula": "La3S4", "space_group": "I-43d", "property": "the elastic constants, and the bulk, shear and Young's moduli", "method": {"name": "small strains, starting from the crystal as relaxed in r²SCAN+D4", "program": "our DFT code", "run_in": "r²SCAN+D4", "as_run": ["Our DFT code strained the relaxed crystal, in r²SCAN+D4."], "in_general": "The cell is strained slightly along each independent direction, its atoms are relaxed, and the elastic constants are read from the stresses, in the ground state's own method and magnetic order. The moduli are Hill's means for a dense polycrystal at 0 K. They say how a perfect crystal gives at first, and nothing of when it yields or breaks. Our DFT code, VASP or ABINIT gives the forces and stresses, and our own scripts fit the constants to them. Outside our DFT code they also relax the atoms, and they correct VASP's stress for its cutoff."}, "notes": ["Our DFT code strained the relaxed crystal, in r²SCAN+D4."], "caution": "Some of these results are doubtful; see the notes after them.", "values": {"bulk_modulus_in_GPa": 82, "shear_modulus_in_GPa": 30, "Young's_modulus_in_GPa": 79}, "structure": {"cell": {"a": 8.726}, "sites": [["La", "12a", 0.375, 0, 0.25], ["S", "16c", 0.0751, 0.0751, 0.0751]], "relaxed_in": "r²SCAN+D4", "starting_structure": "a measured one from the Crystallography Open Database"}, "notes_on_the_results": {"notes": ["Elastic constants in GPa (atoms relaxed under strains of about 2%): C₁₁ = 119, C₁₂ = 63.0, C₄₄ = 30.8.", "A polycrystal, by Hill's mean: bulk modulus 81.6 GPa, shear modulus 29.6 GPa, Young's modulus 79.1 GPa, Poisson's ratio 0.34.", "A strain moves atoms by up to 0.08 Å, so a constant may depend on the strain's size.", "A scan of these strained cells with the program dftd4 found no sharp step in D4."]}, "run_times": {"this_calculation": ["Our DFT code, r²SCAN+D4 relaxation in a fixed cell for the elastic constants, 3 runs (14 atoms, 9×9×9 k-mesh): from 16 s (3 steps) to 5.8 min (5 steps) on 16 vCPUs, summing to 8.6 min.", "Our DFT code, r²SCAN+D4 single point for the elastic constants (14 atoms, 9×9×9 k-mesh): 11 s on 16 vCPUs (Intel Xeon).", "dftd4, D4 dispersion coefficients under strain (14 atoms): 1 s on 4 vCPUs (AMD EPYC).", "Together these used 2.3 vCPU-hours."]}}